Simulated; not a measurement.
{"formula": "ScHf2AlC", "space_group": "P4/mmm", "property": "optical response and colour of a metal", "method": {"name": "r²SCAN", "program": "dft", "known_error": "In our tests on 21 metals, its reflectance near 633 nm missed the measured one by 4 percentage points in the median, but by 19 to 28 in copper, TiN and AuAl₂, and in an earlier test by 38 in VN."}, "notes": ["The spectrum is that of independent particles, without local fields or spin–orbit coupling. The free electrons' damping isn't calculated, but taken as 0.1 eV. The transitions between bands are smeared by 0.1 eV, and their lifetimes, which would smooth peaks and dips, are left out.", "A reflectance is a flat surface's at normal incidence, and the colour is that of its mirror reflection in daylight. They and ε are means over polarisations. The film is free-standing and has that mean ε, and the sunlight is AM1.5G. The sphere is far smaller than the wavelength, and a value for a range is a mean over photon energy.", "The lowest plasmon is taken as the first energy at which ε₁ rises through zero with an ε₂ under 2, or under 5 if that zero is sharp. The strongest peak of energy loss can lie far higher. Over 8 eV ε₁ often grazes zero, so the plasmon can be many eV wide, and another zero could have counted. Its energy hasn't been tested against measurement."], "values": {"unscreened_plasma_energy_of_free_electrons_eV": 3.94, "polarisation_of_plasmon_and_onset": "none, as they are those of the mean ε", "lowest_plasmon_eV": 16.35, "interband_onset_eV": 0.6, "reflectance_percent": {"450 nm": 56, "550 nm": 50, "633 nm": 47, "650 nm": 46}, "permittivity_at_633_nm": {"ε1": 19, "ε2": 16}, "interband_ε2": {"0.5 eV": 0.58, "0.75 eV": 2.2, "1 eV": 4.5, "1.25 eV": 7.4, "1.5 eV": 9.0, "2 eV": 17, "3 eV": 27, "5 eV": 6.9}, "colour_CIELAB": {"L*": 76, "a*": 0, "b*": -6, "C*": 6}, "sunlight_absorbed_by_an_opaque_piece_percent": 53, "daylight_through_a_10_nm_film_percent": 19, "width_of_hyperbolic_range_eV": 0.0, "absorption_of_a_small_sphere_in_water_um2_per_um3": {"400 to 700 nm": 7.4, "700 to 1350 nm": 3.6}, "mean_interband_ε2_from_800_to_2500_nm": 4.9}, "structure": {"cell": {"a": 4.458, "c": 4.445}, "sites": [["Sc", "1a", 0, 0, 0], ["Hf", "2e", 0, 0.5, 0.5], ["Al", "1c", 0.5, 0.5, 0], ["C", "1b", 0, 0, 0.5]], "relaxed_in": "r²SCAN", "starting_structure": "a calculated one from the Alexandria database"}, "ground_state": {"method": "r²SCAN", "program": "dft", "energy_above_hull_meV_per_atom": 77, "magnetic_order": "none"}, "notes_on_the_results": {"notes": ["The free electrons' plasma energy is 3.94 eV (3.9 across c and 4.0 along c). The mean ε₁ first rises through zero at 0.83 eV, but with an ε₂ of 5.6 that is too damped to count as a plasmon. The lowest zero that is sharp, or has little loss, is the plasmon at 16.35 eV.", "Up to 8 eV, the mean ε₂ of the transitions between bands has a local peak of 28 at 2.8 eV. It first reaches 1 at 0.60 eV. A clear window, in which it stays under 1 just above the plasmon, is looked for only where the plasmon lies under 5 eV.", "At 633 nm, depending on the polarisation, it reflects 46% across c and 49% along c, a contrast of 3 points.", "Between 0.5 and 5 eV, a small sphere of it in water absorbs with its most prominent peak at 0.78 eV, where its cross-section for each volume is 14 μm² per μm³ and ε is −5.1 + 5.5i for the polarisation that absorbs most. By 5 eV that cross-section has risen further, to 71. The sphere's plasmon needs ε₁ near −3.5 and a small ε₂.", "From 5.30 eV to 5.74 eV, ε₁ is negative for one polarisation and positive for another, and that is the widest of several such stretches. But to count as hyperbolic it has to be larger in size than ε₂ in both, and no such range is 0.05 eV wide. Within that stretch it comes nearest at 5.48 eV, where ε is −2.0 + 7.1i across c and 0.39 + 6.6i along c."]}, "run_times": {"this_property": ["r²SCAN single point with independent-particle optics (5 atoms, 640 k-points, 320-point k-mesh for the optics, 78 bands, k·p interpolation between the k-points): 30 s on 4 vCPUs (AMD EPYC)."]}}